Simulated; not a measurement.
{"formula": "C5H5N3O4", "space_group": "P2_1/c", "property": "relaxed structure and formation energy", "method": {"name": "r²SCAN+rVV10", "program": "dft", "known_error": "On molecular and organic crystals with hydrogen in our tests, none with a Hubbard U, it put 14 formation energies 0.1 eV per atom below their measured enthalpies, and made volumes 5% too small, on average. Its competing phases and elements may have used any of our builds. Put on one zero, their energies agreed within 0.13 meV per atom in nine of ten, but about one magnetic run in fifty ended in another state."}, "notes": ["The hull is built from a list of measured and predicted phases of these elements, in the same method. Most of those were relaxed by a learned potential and then loosely by DFT, which in a few left the potential's cell as it was.", "The formation energy leaves out zero-point energy, which matters with so much hydrogen, and in our tests those of compounds rich in N–H bonds lay 0.06 to 0.19 eV per atom below their measured enthalpies.", "The cohesive energy is relative to free atoms, and not to free molecules.", "An organic compound can lie far above the hull and still keep, since its bonds change only over high barriers.", "The groups are judged by their atoms' distances, and leave out bonds to metals.", "A label such as C1 counts that element's sites, in the structure's order.", "The formation energy is relative to graphite, H₂ molecules, O₂ molecules and N₂ molecules.", "Our list of phases has no other structure of this formula, so none was compared.", "In a crystal of molecules, the gap in r²SCAN+rVV10 was typically 35 to 45% narrower than by G₀W₀ in our tests."], "caution": "Some of these results are doubtful; see the notes after them.", "values": {"formation_energy_eV_per_atom": -0.361, "energy_above_hull_meV_per_atom": 341, "cohesive_energy_eV_per_atom": 4.83, "band_gap_eV": 3.07, "gap_is_direct": false, "least_direct_gap_eV": 3.12, "density_g_per_cm3": 1.85, "volume_Å3_per_atom": 9.03, "magnetic_order": "none", "covalent_groups_of_non_metals_per_formula_unit": {"C5H5N3O4": 1}, "dimensions_of_bonding": 0, "is_polar": false, "nearest_neighbours_Å": {"H–N": 1.03, "C–H": 1.08, "C–O": 1.22, "O–N": 1.23, "C–N": 1.33, "C–C": 1.37}, "neighbours": {"C1": "1 O at 1.23 Å and 2 N at 1.37 and 1.38 Å", "C2": "3 H (1 at 1.08 and 2 at 1.09 Å) and 1 N at 1.46 Å", "C3": "1 O at 1.22 Å, 1 N at 1.41 Å and 1 C at 1.45 Å", "C4": "1 H at 1.08 Å, 1 N at 1.33 Å and 1 C at 1.37 Å (N–C–C 121°)", "C5": "2 C at 1.37 and 1.45 Å and 1 N at 1.43 Å", "H1, H2, H4 and H5": "1 C at 1.08 to 1.09 Å", "H3": "1 N at 1.03 Å, facing 1 O at 1.83 Å (N–H···O 172°)", "O1 and O2": "1 C at 1.22 to 1.23 Å", "O3 and O4": "1 N at 1.23 to 1.24 Å", "N1": "3 C (1 at 1.37, 1 at 1.41 and 1 at 1.46 Å)", "N2": "1 H at 1.03 Å and 2 C at 1.33 and 1.38 Å (C–N–C 124°)", "N3": "2 O at 1.23 and 1.24 Å (123° apart) and 1 C at 1.43 Å"}, "lowest_mixture_of_other_formulas": [{"formula": "C3H3O3N3", "space_group": "C2/c", "share_of_atoms": 0.588, "formation_energy_eV_per_atom": -0.711, "structure_is_from": "the Materials Project"}, {"formula": "NH4HCO3", "space_group": "Pccn", "share_of_atoms": 0.294, "formation_energy_eV_per_atom": -0.965, "structure_is_from": "the Materials Project"}, {"formula": "C", "share_of_atoms": 0.118}], "energy_above_that_mixture_meV_per_atom": 341}, "measured": ["The calculation began from the structure of COD 2208704 (Wagner and Kubicki, Acta Crystallographica E, 2006, doi:10.1107/S1600536806007033).", "Measured: volume 9.96 Å³/atom (295 K, diffraction)."], "structure": {"cell": {"a": 5.016, "b": 10.805, "c": 11.433, "beta": 97.72}, "sites": [["C", "4e", -0.0095, 0.0548, 0.327], ["C", "4e", 0.2121, 0.5358, 0.3776], ["C", "4e", 0.1804, 0.1697, 0.1701], ["C", "4e", 0.3736, 0.1849, 0.378], ["C", "4e", 0.3769, 0.219, 0.2631], ["H", "4e", 0.1275, 0.0447, 0.9166], ["H", "4e", 0.2704, 0.6044, 0.4456], ["H", "4e", 0.1894, 0.0816, 0.4945], ["H", "4e", 0.3835, 0.5078, 0.3353], ["H", "4e", 0.5174, 0.2195, 0.4491], ["O", "4e", 0.1767, 0.0157, 0.6408], ["O", "4e", 0.1664, 0.1896, 0.0648], ["O", "4e", 0.272, 0.6517, 0.6754], ["O", "4e", 0.3773, 0.6789, 0.8633], ["N", "4e", -0.0106, 0.0908, 0.2118], ["N", "4e", 0.1912, 0.1057, 0.4074], ["N", "4e", 0.4135, 0.6989, 0.7609]], "relaxed_in": "r²SCAN+rVV10", "before_relaxation": {"source": "a measured one from the Crystallography Open Database", "space_group": "P2_1/c", "cell": {"a": 5.751, "b": 10.176, "c": 11.775, "beta": 100.69}, "sites": [["C", "4e", 0.0186, 0.0546, 0.334], ["C", "4e", 0.1539, 0.5368, 0.3699], ["C", "4e", 0.2137, 0.1614, 0.1887], ["C", "4e", 0.3698, 0.1792, 0.3956], ["C", "4e", 0.3848, 0.2106, 0.2853], ["H", "4e", 0.1011, 0.0405, 0.9018], ["H", "4e", 0.1728, 0.599, 0.4328], ["H", "4e", 0.195, 0.085, 0.486], ["H", "4e", 0.3032, 0.5313, 0.3459], ["H", "4e", 0.481, 0.21, 0.4607], ["O", "4e", 0.1399, 0.0134, 0.6417], ["O", "4e", 0.215, 0.1775, 0.0871], ["O", "4e", 0.2845, 0.6696, 0.6461], ["O", "4e", 0.3982, 0.6747, 0.828], ["N", "4e", 0.031, 0.0884, 0.2226], ["N", "4e", 0.1959, 0.1032, 0.4182], ["N", "4e", 0.4218, 0.7063, 0.7315]]}}, "notes_on_the_results": {"notes": ["DFT reaches this structure both by itself and after a learned potential has taken the relaxation's first steps. No distortion of lower symmetry was looked for, except any that an order of spins or orbitals brings, so the crystal may be unstable against one.", "The crystal's relaxation moved far from the starting structure.", "Its volume ends 9% smaller and its cell's a ends 13% shorter than in the measured structure from which it began. The calculation leaves out thermal and zero-point expansion.", "The strongest bonds, judged by their lengths, form separate C₅H₅O₄N₃ groups, and the shortest contact between those is H–O at 1.83 Å. Between atoms other than H it is C–O at 2.84 Å.", "No moments survive from a start with parallel spins.", "The band gap is indirect, from Γ to a point near k = (0.38, 0, 0.29). The least direct gap lies at Γ. Here k is in the reciprocal axes of the conventional cell."]}, "run_times": {"relaxation_and_ground_state": ["The learned potential PET-MAD, first guess at the structure, which DFT may not use (68 atoms): 34 s on 4 vCPUs (AMD EPYC).", "r²SCAN+rVV10 single point, 2 runs (68 atoms, 16 k-points, spin-polarised): 10 to 21 s each on 16 vCPUs.", "r²SCAN+rVV10 relaxation, 6 runs (68 atoms): from 15 s (12 k-points, 9 steps) to 54 s (12 k-points, 19 steps) on 16 vCPUs, summing to 3.5 min.", "r²SCAN+rVV10 single point with band energies, 2 runs (68 atoms, 20 k-points): 8 s (bands at 15 k-points) and 24 s (bands at 67 k-points) on 16 vCPUs (AMD EPYC).", "Together these used 74 vCPU-minutes."]}}